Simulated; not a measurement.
{"formula": "Ce2SeCl2F2", "space_group": "R-3m", "property": "Bader charges", "method": {"name": "r²SCAN+rVV10, with Bader's analysis of the density", "program": "our DFT code", "known_error": "In our tests on over 100 crystals, our DFT code's and VASP's mean charges of an element differed by 0.01 e in the median, and by about 0.3 e at most, in perchlorates, where our DFT code's match a calculation with all the electrons."}, "notes": ["A Bader charge is not an oxidation state: in a salt it's usually smaller, and in an alloy it also counts how the atoms share the space.", "Our own script averages the atoms' charges, and gives any maximum of the density on a bond between two like atoms of a non-metal or metalloid to those atoms.", "The remaining notes are on the crystal's structure and ground state.", "r²SCAN leaves the 4f electron of trivalent Ce at the Fermi level, which can make an insulator a metal. A partly filled 4f shell has several states in r²SCAN, and a calculation can end in one that is up to 0.1 eV per atom above the lowest.", "r²SCAN+rVV10 can choose the wrong magnetic order, or give one to a crystal that really has none."], "caution": "The crystal's structure or ground state is in some doubt; see the notes after the results.", "structure": {"cell": {"a": 4.145, "c": 31.083}, "sites": [["Ce", "6c", 0, 0, 0.2671], ["Se", "3a", 0, 0, 0], ["Cl", "6c", 0, 0, 0.1219], ["F", "6c", 0, 0, 0.4]], "relaxed_in": "r²SCAN+rVV10", "starting_structure": "a calculated one, made by putting other elements into a structure from the Materials Project or the Crystallography Open Database and relaxing it with the learned potential PET-OMat"}, "values": {"mean_charges_e": {"Ce": 2.13, "Se": -1.22, "Cl": -0.71, "F": -0.81}, "mean_basin_volumes_Å3": {"Ce": 18.6, "Se": 30.7, "Cl": 30.9, "F": 11.7}}, "ground_state": {"method": "r²SCAN+rVV10", "program": "our DFT code", "energy_above_hull_meV_per_atom": 20, "magnetic_order": "antiferromagnetic", "kind_of_order_is_decided_in_this_method": false}, "notes_on_the_results": {"notes": ["The remaining notes are on the crystal's structure and ground state.", "The magnetic order is undecided, since the states that were compared may fill their orbitals differently.", "Beside the open 4f shell of trivalent Ce, the gap in r²SCAN+rVV10 usually opens at the 4f levels, and one of this size was typically a third of HSE06's in our tests."]}, "run_times": {"this_property": ["Our DFT code, r²SCAN+rVV10 single point with Bader charges (28 atoms, 72 k-points, spin-polarised): 3.9 min on 16 vCPUs (Intel Xeon)."]}}